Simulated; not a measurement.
{"formula": "Rb2LiCdBr5", "space_group": "Cmc2_1", "property": "relaxed structure and formation energy", "method": {"name": "r²SCAN+rVV10", "program": "dft"}, "notes": ["A learned potential took the relaxation's first steps, and DFT finished it. No distortion of lower symmetry was looked for, except any that an order of spins or orbitals brings, so the crystal may be unstable against one.", "The hull is built from a list of measured and predicted phases of these elements, in the same method. Most of those were relaxed by a learned potential and then loosely by DFT, which in a few left the potential's cell as it was.", "A label such as Rb1 counts that element's sites, in the structure's order.", "The formation energy is relative to bcc Rb, bcc Li, hcp Cd and solid Br₂.", "Our list of phases has no other structure of this formula, so none was compared.", "The gap of a halide in r²SCAN+rVV10 is typically 25 to 35% too narrow, by our tests."], "values": {"formation_energy_eV_per_atom": -1.627, "energy_above_hull_meV_per_atom": 17, "cohesive_energy_eV_per_atom": 2.96, "band_gap_eV": 3.41, "gap_is_direct": true, "least_direct_gap_eV": 3.41, "density_g_per_cm3": 4.05, "volume_Å3_per_atom": 31.43, "magnetic_order": "none", "dimensions_of_bonding": 3, "is_polar": true, "nearest_neighbours_Å": {"Li–Br": 2.43, "Cd–Br": 2.67, "Rb–Br": 3.31}, "neighbours": {"Rb1": "8 Br at 3.33 to 3.96 Å", "Rb2": "8 Br at 3.31 to 3.81 Å", "Li": "4 Br (1 at 2.43, 2 at 2.53 and 1 at 2.63 Å) [LiBr₄, with angles of 99, 101 and 117°]", "Cd": "6 Br at 2.67 to 2.90 Å [CdBr₆ octahedron, angles 83 to 99°]", "Br1": "2 Li at 2.53 Å, 1 Cd at 2.76 Å and 2 Rb at 3.81 and 3.96 Å", "Br2": "2 Cd at 2.84 Å (99° apart) and 3 Rb at 3.42 Å", "Br3": "1 Li at 2.63 Å, 2 Cd at 2.90 Å and 3 Rb (1 at 3.58 and 2 at 3.73 Å)", "Br4": "1 Cd at 2.67 Å and 4 Rb (2 at 3.42 and 2 at 3.43 Å)", "Br5": "1 Li at 2.43 Å and 4 Rb (2 at 3.31 and 2 at 3.33 Å)"}, "shortest_distances_of_other_pairs_Å": {"Li–Cd": 3.68}, "lowest_mixture_of_other_formulas": [{"formula": "Rb4CdBr6", "space_group": "R-3c", "share_of_atoms": 0.407, "formation_energy_eV_per_atom": -1.758, "structure_is_from": "the Materials Project"}, {"formula": "RbCdBr3", "space_group": "Pnma", "share_of_atoms": 0.37, "formation_energy_eV_per_atom": -1.463, "structure_is_from": "the Materials Project"}, {"formula": "LiBr", "space_group": "Fm-3m", "share_of_atoms": 0.222, "formation_energy_eV_per_atom": -1.736, "structure_is_from": "the Materials Project"}], "energy_above_that_mixture_meV_per_atom": 17}, "structure": {"cell": {"a": 4.309, "b": 19.371, "c": 13.558}, "sites": [["Rb", "4a", 0, 0.1097, 0], ["Rb", "4a", 0, 0.1292, 0.3796], ["Li", "4a", 0, 0.4355, 0.2444], ["Cd", "4a", 0, 0.2087, 0.6681], ["Br", "4a", 0, 0.067, 0.6462], ["Br", "4a", 0, 0.2847, 0.0321], ["Br", "4a", 0, 0.3076, 0.3095], ["Br", "4a", 0, 0.346, 0.6868], ["Br", "4a", 0, 0.4999, 0.398]], "relaxed_in": "r²SCAN+rVV10", "before_relaxation": {"source": "a calculated one from the Alexandria database", "space_group": "Cmc2_1", "cell": {"a": 4.389, "b": 20.075, "c": 14.06}, "sites": [["Rb", "4a", 0, 0.1141, 0], ["Rb", "4a", 0, 0.1271, 0.3777], ["Li", "4a", 0, 0.4275, 0.2485], ["Cd", "4a", 0, 0.2106, 0.6673], ["Br", "4a", 0, 0.0722, 0.6541], ["Br", "4a", 0, 0.2864, 0.0333], ["Br", "4a", 0, 0.3043, 0.3066], ["Br", "4a", 0, 0.3445, 0.6851], ["Br", "4a", 0, 0.4957, 0.3958]]}}, "notes_on_the_results": {"notes": ["Through its 4 Br, Li shares edges with 2 Cd, and corners with 2 Li (Li–Br–Li 117°). Through its 6 Br, Cd shares edges with 2 Li and 2 Cd. That count leaves out Rb.", "No moments survive from a start with parallel spins.", "The band gap is direct, at Γ. The valence bands are as high at the zone-boundary point k = (0, 1, 0), to within 0.01 eV. Here k is in the reciprocal axes of the conventional cell."], "on_the_method": {"known_error": "On compounds with a large volume per atom in our tests, it missed measured formation enthalpies by 0.06 eV per atom and volumes by 1.7% on average. Its competing phases and elements may have used any of our builds. Put on one zero, their energies agreed within 0.13 meV per atom in nine of ten, but about one magnetic run in fifty ended in another state."}}, "run_times": {"relaxation_and_ground_state": ["The learned potential PET-MAD, first guess at the structure, which DFT may not use (18 atoms): 9 s on 4 vCPUs (AMD EPYC).", "r²SCAN+rVV10 single point (18 atoms, 20 k-points, spin-polarised): 35 s on 4 vCPUs (Intel Xeon).", "r²SCAN+rVV10 single point (18 atoms, 80 k-points): 22 s on 16 vCPUs (Intel Xeon).", "r²SCAN+rVV10 relaxation (18 atoms, 20 k-points, 5 steps): 17 s on 16 vCPUs (Intel Xeon).", "r²SCAN+rVV10 single point with band energies, 2 runs (18 atoms, 20 k-points): 11 s (bands at 54 k-points) and 12 s (bands at 10 k-points) on 16 vCPUs.", "Together these used 19 vCPU-minutes."]}}